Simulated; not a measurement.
{"formula": "Cs2CeSm2S6", "space_group": "C2/m", "property": "effective masses", "method": {"name": "r²SCAN+rVV10 without spin–orbit coupling or phonons, as the bare bands' conductivity masses, averaged over each edge's carriers at 300 K", "program": "Our DFT code and BoltzTraP2 26.3.1"}, "notes": ["A carrier's mass is the harmonic mean over directions.", "The distance to the next band is the least at one k-point, among the states within 0.1 eV of the edge.", "A density-of-states mass gives the effective density of states at 300 K, and can lie under the conductivity mass where a band isn't parabolic.", "Real 4f levels, which are left out, can lie within the gap, and then take the place of a band edge.", "Values are capped at 50 mₑ. A heavier mass is only rough, and the interpolation's noise can make it far too light.", "Coordinates of k are in the reciprocal axes of the conventional cell.", "The remaining notes are on the crystal's structure and ground state.", "Sm is calculated as trivalent, with its 4f electrons held in the core, so their moment and levels are left out. Its PAW file is pslibrary's, regenerated with an added f projector that was set by agreement with VASP.", "r²SCAN leaves the 4f electron of trivalent Ce at the Fermi level, which can make an insulator a metal. A partly filled 4f shell has several states in r²SCAN, and a calculation can end in one that is up to 0.1 eV per atom above the lowest. Sm's empty 4f level may really lie below the conduction band, and narrow the gap.", "The gap in r²SCAN+rVV10 is typically 20 to 30% too narrow, by our tests."], "caution": "Some of these results are doubtful; see the notes after them.", "values": {"electron_mass_mₑ": "over 50", "electron_masses_by_direction_mₑ": {"along b": "over 50", "along a": "over 50", "normal to the ab plane": "over 50"}, "electron_density_of_states_mass_mₑ": 33, "effective_density_of_conduction_states_at_300_K_per_cm3": 4.8e+21, "conduction_bottom_at": "zone-boundary point k = (0.5, 0.5, −0.5)", "distance_to_the_next_conduction_band_eV": 0.15, "hole_mass_mₑ": 2.0, "hole_masses_by_direction_mₑ": {"at 19° from a": 1.2, "along b": 2.1, "at 19° from the normal to the ab plane": 5.4}, "hole_density_of_states_mass_mₑ": 3.9, "effective_density_of_valence_states_at_300_K_per_cm3": 1.9e+20, "valence_top_at": "zone-boundary point k = (0, 1, 0)", "distance_to_the_next_valence_band_eV": 0.0}, "structure": {"cell": {"a": 7.092, "b": 12.26, "c": 8.506, "beta": 106.42}, "sites": [["Cs", "4g", 0, 0.1691, 0], ["Ce", "2c", 0, 0, 0.5], ["Sm", "4h", 0, 0.3338, 0.5], ["S", "4i", 0.2631, 0, 0.3195], ["S", "8j", 0.2237, 0.1636, 0.6806]], "relaxed_in": "r²SCAN+rVV10", "starting_structure": "a calculated one from the Alexandria database"}, "ground_state": {"method": "r²SCAN+rVV10", "program": "our DFT code", "energy_above_hull_meV_per_atom": 25, "magnetic_order_without_the_4f_moments_of_Sm": "none"}, "repeats": [{"of": "a calculation of effective masses", "report": ["Carrier masses, on the structure that our DFT code relaxed, by BoltzTraP2 on VASP's bands in r²SCAN+rVV10 without spin–orbit coupling, whose gap is 1.43 eV. They are averaged over the carriers in all of a band edge's valleys at 300 K, with one relaxation time. Below, k is in the reciprocal axes of the conventional cell. The figures below are only a guide, and don't count as a repeat, whether they agree or not.", "Electrons, whose edge lies at the zone-boundary point k = (0.5, 0.5, −0.5): 1500 mₑ along b, 1500 along a and 43000 normal to the ab plane, with a harmonic mean of 2300. Their band comes within 0.02 eV of that edge at the zone-boundary point k = (0, 1, 0), where the gap counts as direct. Their density-of-states mass, with all bands and valleys, is 33.6 mₑ. At the edge's own wavevector, the next band lies 0.16 eV higher. Among the states within 0.1 eV of the edge, that vertical distance is no smaller.", "Holes, whose edge lies at the zone-boundary point k = (0, 1, 0): 1.22 mₑ at 19° from a, 2.10 along b and 5.37 at 19° from the normal to the ab plane, with a harmonic mean of 2.02. Their density-of-states mass, with all bands and valleys, is 3.81 mₑ. At the edge's own wavevector, the next band lies 0.33 eV lower. Among the states within 0.1 eV of the edge, that vertical distance falls to zero.", "A mass over 50 mₑ is only rough, and the interpolation's noise can make it far too light.", "The interpolation failed this tool's checks on a uniform k-mesh of 180 points, so these masses are from one of 448, with any finer points near the band edges.", "Each run chooses its own uniform k-mesh, which here has 448 points, so part of any difference from another run may be the mesh's.", "VASP's mean masses are over 50 mₑ for electrons and 2.02 for holes. These masses aren't settled, since they fail this tool's usual checks: the electrons' interpolated slopes are too far from the calculated ones."], "run_times": {"this_calculation": ["BoltzTraP2, band interpolation and Boltzmann transport (11 atoms, 13 bands, 576 irreducible k-points): 14 s on 4 vCPUs (AMD EPYC).", "BoltzTraP2, band interpolation and Boltzmann transport (11 atoms, 13 bands, 1,657 irreducible k-points): 3.0 min on 32 vCPUs (Intel Xeon)."]}}], "notes_on_the_results": {"notes": ["The conduction band comes within 0.02 eV of its bottom at the zone-boundary point k = (0, 1, 0) too.", "Electrons, whose edge lies at the zone-boundary point k = (0.5, 0.5, −0.5): 1300 mₑ along b, 1300 along a and 40000 normal to the ab plane, with a harmonic mean of 2000. Their band comes within 0.02 eV of that edge at the zone-boundary point k = (0, 1, 0), where the gap counts as direct. Their density-of-states mass, with all bands and valleys, is 33.4 mₑ. At the edge's own wavevector, the next band lies 0.16 eV higher. Among the states within 0.1 eV of the edge, that vertical distance falls to about 0.15 eV.", "The gap of these bands, 1.45 eV, is well under HSE06's, 2.53, so their edges may be other states than the real ones, or have other shapes.", "The conduction band may be cerium's 4f, which r²SCAN misplaces.", "The remaining notes are on the crystal's structure and ground state.", "Its Ce comes out tetravalent, with no moment, which is doubtful in a compound without N, O, F or Cl: in our tests Ce was trivalent in all 30 such compounds that had a gap and a measured structure, though most of their formulas ask for that. So the real crystal, if it exists, may have moments on Ce, and then a narrower gap or none, whatever the method's usual error."], "on_the_method": {"known_error": "We have no test on bands as narrow as its electrons', whose masses depend strongly on the functional, and whose real carriers often hop as small polarons."}}, "run_times": {"this_property": ["Our DFT code, r²SCAN+rVV10 single point with band energies, 5 runs (11 atoms, 24 k-points): from 11 s (bands at 55 k-points) to 32 s (bands at 320 k-points) on 16 vCPUs, summing to 1.8 min.", "BoltzTraP2, band interpolation and Boltzmann transport (11 atoms, 13 bands, 568 irreducible k-points): 11 s on 4 vCPUs (AMD EPYC).", "Together these used 30 vCPU-minutes."]}}